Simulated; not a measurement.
{"formula": "Mg3Bi2", "space_group": "P-3m1", "property": "point defect", "of": {"defect": "Co on Mg's site", "site": ["Mg", "2d", "1/3", "2/3", 0.3711]}, "method": {"name": "r²SCAN+rVV10 supercell at one k-point, searched from several starting structures in PBEsol, corrected for its size, and set against HSE06's band edges", "program": "VASP 6.6.1, with our DFT code for the band edges and the permittivity, and pydefect 0.10.1 for the correction", "known_error": "Twenty-nine levels of Ti to Cu, nearly all in tetrahedral semiconductors, were 0.2 eV from measured ones on average, but both in gaps of over 3.5 eV were 0.8 too high; formation energies were 0.5 eV off for Schottky and Frenkel pairs, nearly all in halides, and a like calculation of neutral oxygen vacancies was 0.8 eV off."}, "notes": ["Charges from +3 to −3 were calculated, in a supercell of 50 atoms whose images lie 10.9 Å apart. There, at one mean-value k-point, away from Γ, VASP relaxed 39 defect structures with PBEsol, and then, with r²SCAN+rVV10, the best at each charge that the defect held. A relaxation stops, often at its first step in the second functional, once it is predicted to gain under 4 meV more in the first or 8 meV in the second, and that gain is counted. One that runs out of steps may have up to 50 meV left. The size correction (after Kumagai and Oba) uses a static permittivity of 27 to 31 by axis, from our DFT code's perturbation theory with r²SCAN. That functional gives this crystal a direct gap of only 0.47 eV, so the permittivity is a rough one, from a coarse k-mesh that avoids the points of high symmetry. Of two sites it is on the one that is lowest at a charge of +1, by 0.88 eV in PBEsol. Its other charges were started only there, and on another site its levels may differ.", "Where Co has a partly filled d or f shell, its levels are less sure, since r²SCAN misplaces such a shell.", "The remaining notes are on the crystal's structure and ground state.", "Without spin–orbit coupling, the gap in r²SCAN+rVV10 of a compound of Pb, Bi or Po can be far wider than the real one, as it is in PbTe and Bi₂Te₃.", "With spin–orbit coupling a gap in r²SCAN+rVV10 is usually too narrow, so it needn't be nearer the real one than the gap without."], "caution": "Some of these results are doubtful; see the notes after them.", "values": {"host_band_gap_eV": 0.24, "stable_charges": [0, -1], "transition_levels": [{"charges": "0/-1", "above_valence_band_eV": 0.21, "below_conduction_band_eV": 0.03}], "formation_energy_with_fermi_level_at_valence_band_top_eV": {"+1": 1.91, "0": 1.36, "-1": 1.56}, "formation_energy_with_fermi_level_in_mid_gap_eV": 1.36, "growth_for_these_energies": {"favours_the_defect": "most", "chemical_potentials_from_elements_at_0_K_eV": {"Co": 0.0, "Mg": -0.52}, "in_equilibrium_with": ["elemental Bi", "elemental Co"]}, "unpaired_electrons": {"0": 3, "-1": 2}}, "structure": {"cell": {"a": 4.647, "c": 7.373}, "sites": [["Mg", "1a", 0, 0, 0], ["Mg", "2d", "1/3", "2/3", 0.3711], ["Bi", "2d", "1/3", "2/3", 0.7773]], "relaxed_in": "r²SCAN+rVV10", "starting_structure": "a calculated one from the Materials Project"}, "ground_state": {"method": "r²SCAN+rVV10", "program": "our DFT code", "energy_above_hull_meV_per_atom": 0, "magnetic_order": "none"}, "notes_on_the_results": {"notes": ["Aligned by the mean electrostatic potential, HSE06's valence-band top lies 0.14 eV below r²SCAN+rVV10's, and its conduction-band bottom 0.08 eV below r²SCAN+rVV10's, whose gap is 0.19 eV with the supercell's settings. Spin–orbit coupling is left out, and may narrow that gap by up to about 1 eV. Unless it is said below, a deep level stays put while those edges move, so its depth changes by that edge's shift.", "At a charge of 0, with three unpaired electrons and 79% of the atoms' spin on one Co, it has 4 Bi at 2.75 to 2.85 Å and 3 Mg at 2.89 to 2.92 Å, where Mg had 4 Bi at 2.90 to 2.99 Å and 3 Mg at 3.29 Å, and lies 0.5 Å off the site. At a charge of −1, with two unpaired electrons and 94% of the atoms' spin on one Co, it has 4 Bi at 2.69 to 2.93 Å and 3 Mg at 2.78 to 2.83 Å, where Mg had 4 Bi at 2.90 to 2.99 Å and 3 Mg at 3.29 Å, and lies 0.6 Å off the site.", "With the Fermi level at the valence-band top, the formation energy is 2.90 eV at a charge of +3 and 3.71 eV at −3. By these runs those charges are never stable, and in a larger cell the defect may not keep them.", "At a charge of +1, where it isn't stable, the last carriers may be the band's own, which only so small a cell holds near the defect. The level (0/−1) lies so near the conduction-band bottom that the charge −1 may not be stable. Only the nearest neighbours are listed, so longer bonds may be left out.", "The remaining notes are on the crystal's structure and ground state.", "Spin–orbit coupling takes the ground state's density of states at the Fermi level from 0.00 to 0.03 per eV per atom."]}, "run_times": {"this_property": ["Our DFT code, r²SCAN single point, 2 runs (5 atoms): 4 s (75 k-points) and 11 s (320 k-points) on 4 vCPUs (Intel Xeon).", "Our DFT code, r²SCAN single point with band energies, 4 runs (5 atoms, 240 k-points): from 4 s (bands at 4 k-points) to 10 s (bands at 118 k-points) on 4 vCPUs, summing to 24 s.", "Our DFT code, HSE06 single point with band energies, 4 runs (5 atoms, 144 k-points): from 16 s (bands at 2 k-points) to 49 s (bands at 4 k-points) on 16 vCPUs, summing to 2.3 min.", "Our DFT code, r²SCAN single point with band energies (5 atoms, 196 k-points, bands at 4 k-points): 6 s on 4 vCPUs (Intel Xeon).", "Our DFT code, r²SCAN DFPT permittivity and Born charges with their ground state (5 atoms, 75 k-points): 2.3 min on 4 vCPUs (Intel Xeon).", "Our DFT code, r²SCAN DFPT Γ-point phonons with their ground state (5 atoms, 75 k-points): 4.1 min on 4 vCPUs (Intel Xeon).", "pydefect, finite-size charge corrections, 44 runs: 2 to 3 s each on 4 vCPUs (AMD EPYC), summing to 2.0 min.", "Its runs, timed or not, include those on the perfect crystal, and any on an element, but not those behind its hull of competing phases."]}}